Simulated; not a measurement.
{"formula": "VOF3", "space_group": "Cmc2_1", "property": "spin–orbit splittings at the band edges", "method": {"name": "r²SCAN with spin–orbit coupling", "program": "dft", "known_error": "In our tests on 11 semiconductors with no atom heavier than tellurium, r²SCAN's split-off energies were typically 5% under the measured ones (in Carrier and Wei, arXiv:cond-mat/0403409), while its gaps are usually too narrow, and its spin splittings have had only one test against measurement (Sakano et al., arXiv:1205.3005)."}, "notes": ["The bands, and so the gap, were made self-consistent with spin–orbit coupling, with no atom moved.", "Coordinates of k are in the reciprocal axes of the conventional cell.", "The remaining notes are on the crystal's structure and ground state.", "In our tests on thirteen oxides of pentavalent V, the gap in r²SCAN was from 13% narrower than the measured one to 30% wider, and more often wider."], "structure": {"cell": {"a": 7.868, "b": 5.531, "c": 5.521}, "sites": [["V", "4a", 0, 0.2224, 0], ["O", "4a", 0, 0.0189, 0.2051], ["F", "4a", 0, 0.4925, 0.1669], ["F", "8b", 0.2114, 0.2446, 0.912]], "relaxed_in": "r²SCAN+rVV10", "starting_structure": "a calculated one from the Materials Project"}, "values": {"r²SCAN_gap_without_the_coupling_eV": 3.64, "r²SCAN_gap_with_the_coupling_eV": 3.63, "valence_top_at": "near k = (0.62, 0.04, 0)", "conduction_bottom_at": "near k = (0.71, 0.29, 0)", "valence_spin_splitting_meV": 2, "conduction_spin_splitting_meV": 27}, "ground_state": {"method": "r²SCAN+rVV10", "program": "dft", "energy_above_hull_meV_per_atom": 12, "magnetic_order": "none"}, "notes_on_the_results": {"notes": ["Without the coupling, neither edge is a threefold level that lies clear of the other bands, so no split-off energy is given.", "Spins at the valence edge: the band's two branches lie 1.9 meV apart. The edge is a valley away from the k-points at which time reversal makes them meet, so it has no linear coefficient.", "Spins at the conduction edge: the band's two branches lie 27 meV apart, with their spins roughly along [3 −1 0]. The edge is a valley away from the k-points at which time reversal makes them meet, so it has no linear coefficient. Of such points the band comes nearest to the edge at the zone-boundary point k = (0.5, 0.5, 0), 38 meV higher, near which its branches part by 2αk, with α of 0.08 eV Å along [0 1 0] and next to nothing across it.", "The remaining notes are on the crystal's structure and ground state.", "The crystal's relaxation began in space group P2_1 with 10 atoms in the primitive cell, and ended within 0.03 Å of the higher symmetry of space group Cmc2_1.", "The crystal lies 12 meV per atom above another structure of this formula, one from our own calculations in space group P2_1/c."]}, "run_times": {"this_property": ["r²SCAN single point, 2 runs (10 atoms): 8 s (72 k-points) and 16 s (300 k-points) on 4 vCPUs.", "r²SCAN single point with band energies, 3 runs (10 atoms, 72 k-points): from 9 s (bands at 20 k-points) to 22 s (bands at 156 k-points) on 4 vCPUs, summing to 41 s.", "r²SCAN+SOC single point with band energies (10 atoms, 72 k-points, with a search for the band edges over many further k-points): 15 s on 16 vCPUs (AMD EPYC).", "Together these used 8.3 vCPU-minutes."]}}